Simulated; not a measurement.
{"formula": "FeGa3", "space_group": "P4_2/mnm", "property": "pair of antisites", "of": {"defect": "Fe and Ga on each other's sites", "charge": 0}, "method": {"name": "r²SCAN supercell, relaxed in a fixed cell", "program": "dft", "known_error": "It wasn't checked against measurement; in seven tests a larger cell changed it by up to 0.34 eV, and may change it by more where the two atoms aren't neighbours or leave their sites."}, "notes": ["Only the neutral defect was calculated, though in a crystal with a gap a charged one may cost less.", "An element's sites are numbered in the order in which the structure lists them.", "The remaining notes are on the crystal's structure and ground state.", "In an intermetallic compound, boride, carbide or silicide of a transition metal, the gap in r²SCAN can be too wide as well as too narrow."], "values": {"energy_to_exchange_two_nearby_atoms_eV": null}, "structure": {"cell": {"a": 6.185, "c": 6.495}, "sites": [["Fe", "4f", 0.157, 0.157, 0], ["Ga", "4c", 0, 0.5, 0], ["Ga", "8j", 0.3447, 0.3447, 0.2637]], "relaxed_in": "r²SCAN", "starting_structure": "a measured one from the Crystallography Open Database"}, "ground_state": {"method": "r²SCAN", "program": "dft", "energy_above_hull_meV_per_atom": 0, "magnetic_order": "none"}, "notes_on_the_results": {"notes": ["Its energy isn't settled. The relaxation of its likeliest form didn't finish, and that may lie lower than the rest. It changes the moments of atoms over 5.1 Å away by up to 0.6 μB, so either its own holes or electrons have settled far from it, or the whole supercell has turned magnetic. In a supercell of 64 atoms that repeats every 10.9 Å, the calculation gave 2.87 eV for the exchange of Fe–Ga2 (2.37 Å). The cell's net moment changed by 2.00 μB. A lone swap's energy in this crystal may be very different, so nothing here counts as a value. A learned potential (PET-OMat) gave DFT its first guess."]}, "run_times": {"this_property": ["The learned potential PET-OMat, relaxations of a supercell with an antisite pair (64 atoms, 3 defect positions): 56 s on 16 vCPUs (AMD EPYC).", "r²SCAN relaxation in a fixed cell, 6 runs (64 atoms, 16 k-points): from 5.4 min (4 steps) to 1.9 h (spin-polarised, 6 steps) on 16 vCPUs, summing to 4.8 h.", "r²SCAN single point, with its SCF unconverged, 5 runs (64 atoms, 16 k-points, spin-polarised): 13 to 29 min each on 16 vCPUs, summing to 93 min.", "r²SCAN single point, 5 runs (64 atoms, 16 k-points, spin-polarised): 26 to 40 min each on 32 vCPUs (Intel Xeon), summing to 2.5 h.", "r²SCAN single point, 2 runs (16 atoms): 21 s (64 k-points) and 37 s (180 k-points) on 4 vCPUs (Intel Xeon).", "r²SCAN single point, 2 runs (64 atoms, 45 k-points, spin-polarised): 33 to 45 min each on 16 vCPUs (AMD EPYC).", "r²SCAN relaxation in a fixed cell, with its SCF unconverged (64 atoms, 16 k-points, spin-polarised): 30 min on 16 vCPUs (AMD EPYC).", "r²SCAN relaxation in a fixed cell, unfinished (64 atoms, 16 k-points, spin-polarised): 5.0 h on 32 vCPUs (AMD EPYC).", "Together these used 372 vCPU-hours.", "Its runs, timed or not, include those on the perfect crystal."]}}